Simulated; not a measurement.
{"formula": "Cr6RuSi", "space_group": "Pm-3", "property": "plasma frequency and Fermi velocity", "method": {"name": "r²SCAN", "program": "The DFT code and BoltzTraP2 26.3.1", "known_error": "In our tests on 28 metals, its plasma frequencies missed the measured ones by 13% in the median and were mostly too high, most of all in the magnets Fe and FeSn, at 1.7 and 2.6 times the measured."}, "notes": ["BoltzTraP2 interpolated the bands from 926 irreducible k-points. The sums over the Fermi surface are at 300 K, without spin–orbit coupling, averaged over magnetic domains. The plasma frequency is Drude's, unscreened. All electrons are taken to have one mean free path λ, which isn't calculated. Correlations that make electrons heavier are left out.", "These are the figures of the magnetic order that is given, and can change much with that order.", "The remaining notes are on the crystal's structure and ground state.", "r²SCAN puts the magnetic metals Cr, Fe and Co too low in energy beside many of their compounds, so one that has been made can seem unstable, most of all where that element is among its competing phases.", "r²SCAN can give a metal moments that are too large, or that the real one lacks, and can choose the wrong order."], "caution": "Some of these results are doubtful; see the notes after them.", "values": {"plasma_frequency_eV": 0.84, "rms_fermi_velocity_1e5_m_per_s": 1.55, "resistivity_times_mean_free_path_1e-16_ohm_m2": 121}, "structure": {"cell": {"a": 4.648}, "sites": [["Cr", "6f", 0.2579, 0, 0.5], ["Ru", "1a", 0, 0, 0], ["Si", "1b", 0.5, 0.5, 0.5]], "relaxed_in": "r²SCAN", "starting_structure": "a calculated one, made by putting other elements into a structure from the Materials Project or the Crystallography Open Database and relaxing it with the learned potential PET-OMat"}, "ground_state": {"method": "r²SCAN", "program": "dft", "energy_above_hull_meV_per_atom": 209, "magnetic_order": "antiferromagnetic"}, "notes_on_the_results": {"notes": ["On their own k-mesh, these sums have 0.14 states per eV and atom at the Fermi level.", "In this method it has few carriers, whose number rests on a slight overlap of the bands, so these figures are only rough.", "The remaining notes are on the crystal's structure and ground state.", "In its magnetic order, a distortion strains the crystal by up to 0.5% and shifts atoms by up to 0.03 Å, which is averaged out in the structure that is given."]}, "run_times": {"this_property": ["r²SCAN single point with band energies, 6 runs (8 atoms, 864 k-points, spin-polarised): from 20 s (bands at 120 k-points) to 38 s (bands at 320 k-points) on 16 vCPUs (AMD EPYC), summing to 2.9 min.", "BoltzTraP2, band interpolation and Boltzmann transport, 3 runs (8 atoms, 10 bands): from 4 s (120 irreducible k-points) to 10 s (926 irreducible k-points) on 4 vCPUs (AMD EPYC), summing to 21 s.", "Together these used 48 vCPU-minutes."]}}